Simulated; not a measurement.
{"formula": "Sc2Au", "space_group": "Pnma", "property": "Bader charges", "method": {"name": "r²SCAN, with Bader's analysis of the density", "program": "our DFT code", "known_error": "In our tests on over 100 crystals, our DFT code's and VASP's mean charges of an element differed by 0.01 e in the median, and by about 0.3 e at most, in perchlorates, where our DFT code's match a calculation with all the electrons."}, "notes": ["A Bader charge is not an oxidation state: in a salt it's usually smaller, and in an alloy it also counts how the atoms share the space.", "Our own script averages the atoms' charges, and gives any maximum of the density on a bond between two like atoms of a non-metal or metalloid to those atoms.", "Electrons between the atoms, as in an electride, count as an atom's unless the density has a maximum there.", "The values leave out spin–orbit coupling."], "values": {"mean_charges_e": {"Sc": 1.49, "Au": -2.97}, "mean_basin_volumes_Å3": {"Sc": 12.7, "Au": 38.4}}, "structure": {"cell": {"a": 6.552, "b": 4.671, "c": 8.334}, "sites": [["Sc", "4c", 0.016, 0.25, 0.1843], ["Sc", "4c", 0.1535, 0.25, 0.5781], ["Au", "4c", 0.2425, 0.25, 0.9018]], "relaxed_in": "r²SCAN", "starting_structure": "a calculated one from the Materials Project"}, "ground_state": {"method": "r²SCAN", "program": "our DFT code", "energy_above_hull_meV_per_atom": 0, "magnetic_order": "none"}, "run_times": {"this_property": ["Our DFT code, r²SCAN single point with Bader charges (12 atoms, 360 k-points): 14 s on 16 vCPUs (AMD EPYC)."]}}